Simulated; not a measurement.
{"formula": "Ir2In3", "space_group": "Immm", "property": "Mössbauer parameters", "of": {"nucleus": "193Ir"}, "method": {"name": "r²SCAN", "program": "dft", "known_error": "These runs use's own PAW data, which differ from the ground state's."}, "notes": ["Spin–orbit coupling is left out, which can move the gradients at and beside Ir and In. In our tests it moved some heavy elements' by next to nothing, and Bi's in Bi₂Se₃ by over half."], "caution": "The crystal's structure or ground state is in some doubt; see the notes after the results.", "structure": {"cell": {"a": 4.242, "b": 5.773, "c": 7.791}, "sites": [["Ir", "4g", 0, 0.2756, 0], ["In", "2b", 0, 0.5, 0.5], ["In", "4i", 0, 0, 0.3006]], "relaxed_in": "r²SCAN", "starting_structure": "a calculated one from the Alexandria database"}, "values": {"sites": {"Ir": {"isomer_shift_mm_per_s": -0.27, "quadrupole_splitting_mm_per_s": -2.03, "Vzz_1e21_V_per_m2": -13.2, "asymmetry": 0.09, "Vzz_axis": "along b (towards a neighbouring Ir)"}}}, "ground_state": {"method": "r²SCAN", "program": "dft", "energy_above_hull_meV_per_atom": 43, "magnetic_order": "none"}, "notes_on_the_results": {"notes": ["The parameters are for atoms at rest. Velocities are for the γ ray of 73 keV. The splitting has the sign of eQVzz, for the ground level's tabulated quadrupole moment Q of +751 mb (Stone, IAEA, INDC(NDS)-0833, 2021).", "By Löwdin's projections in the DFT code, Ir's d orbitals hold 8.20 electrons, and dxy + dx²−y² − (dxz + dyz)/2 − dz² is +0.19, with z along the axis of Vzz. These counts move charge from anions to cations, so they compare only between sites with like neighbours, and to about 0.03 electron. A positive imbalance makes Vzz more positive, but uneven p orbitals, which aren't counted, often outweigh it.", "The isomer shift is against Ir metal, from the density at the nucleus by a straight line that is fitted to the measured shifts of 7 sites. So few sites make the known error itself unsure, and five of them are complex ions, which we calculated in salts of our own choice.", "The remaining notes are on the crystal's structure and ground state.", "Another structure of this formula, one from Alexandria in space group P-3m1, lies 18 meV per atom below the crystal."]}, "run_times": {"this_property": ["r²SCAN single point with electric field gradients (5 atoms, 4,608 k-points): 78 s on 4 vCPUs (Intel Xeon).", "r²SCAN single point with electric field gradients on a coarser k-mesh as a check (5 atoms, 2,025 k-points): 31 s on 4 vCPUs (Intel Xeon).", "r²SCAN single point (5 atoms, 1,152 k-points): 36 s on 4 vCPUs (Intel Xeon).", "Together these used 9.7 vCPU-minutes."]}}